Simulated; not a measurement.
{"formula": "TiNb3", "space_group": "P4/mmm", "property": "orbital make-up of the electronic states", "method": {"name": "r²SCAN, with Löwdin's projections of the states", "program": "our DFT code", "known_error": "In our tests on 61 crystals, our DFT code and VASP agreed within 0.05 eV on a centre and 1 point on a share nine times in ten, but another choice of orbitals often changes a share by 10 to 60% of itself, and typically moves a centre by 0.1 eV, or by 0.3 for an early metal's d and 0.7 for a metal's p."}, "notes": ["Our DFT code projects the states on free atoms' orbitals, made orthogonal by Löwdin's method, and our own script averages over energy, so counts and shares are approximate.", "A shell's centre is the mean energy of the middle 80% of its filled states, over all its element's atoms, and its marks are the means around their 10% and 90% points. Its count includes its share of the bonds, so a formally empty shell has one too.", "Energies are from the Fermi level, and states are counted down to −17 eV. A shell may have gaps between its marks, so its centre is a mean and needn't be a level. Weight in a distant band can pull a mark far out, and the centre too.", "Densities of states are of both spins, and are converged to about 5%, except beside narrow peaks and in dips. Those at the Fermi level are averaged over about 0.1 eV, so beside a steep edge they take in its tail.", "The rest of the states lies in shells that aren't named, such as most elements' outer s, or in no orbital, as between the atoms. Most metals' empty p shells aren't projected on, so their neighbours' counts and shares take in part of that weight."], "caution": "The crystal's structure or ground state is in some doubt; see the notes after the results.", "values": {"filled_shells": {"Ti 3d": {"electrons_per_atom": 2.8, "centre_eV": -1.25, "lower_mark_eV": -2.9, "upper_mark_eV": -0.2}, "Nb 4d": {"electrons_per_atom": 4.3, "centre_eV": -1.64, "lower_mark_eV": -3.2, "upper_mark_eV": -0.3}}, "states_at_the_fermi_level_per_eV_per_atom": 1.31, "mean_states_per_eV_per_atom_in_ranges_from_the_fermi_level": {"−1.5 to 0 eV": 1.53, "−0.3 to 0 eV": 1.57, "0 to 0.3 eV": 1.39, "0 to 1.5 eV": 0.8}, "shares_at_the_fermi_level_percent": {"Nb 4d": 58, "Ti 3d": 26, "the rest": 15}, "states_at_the_fermi_level_per_eV_per_atom_of_its_element": {"Ti 3d": 1.38, "Nb 4d": 1.02}}, "structure": {"cell": {"a": 4.651, "c": 3.291}, "sites": [["Ti", "1a", 0, 0, 0], ["Nb", "1c", 0.5, 0.5, 0], ["Nb", "2e", 0, 0.5, 0.5]], "relaxed_in": "r²SCAN", "starting_structure": "a calculated one from the Alexandria database"}, "ground_state": {"method": "r²SCAN", "program": "our DFT code", "energy_above_hull_meV_per_atom": 38, "magnetic_order": "antiferromagnetic"}, "notes_on_the_results": {"notes": ["Within 1.5 eV of the Fermi level the density of states, per eV and atom and averaged over about 0.1 eV, is highest (1.76) at −1.20 eV. It stays above half of that from −1.63 to +0.62 eV, which reaches beyond those 1.5 eV. Within 1.5 eV of the Fermi level it is lowest (0.35) at +1.10 eV.", "The remaining notes are on the crystal's structure and ground state.", "DFT often gives a metal weak moments that the real one lacks, so this one's may not be real.", "In its magnetic order, a distortion strains the crystal by up to 1.0%, which is averaged out in the structure that is given."]}, "run_times": {"this_property": ["Our DFT code, r²SCAN single point with density of states (8 atoms, 392 k-points, 2,016-point k-mesh for the density of states, spin-polarised): 48 s on 16 vCPUs (AMD EPYC)."]}}